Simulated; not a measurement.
{"material": "amorphous B₀.₇Mg₀.₃O₁.₃₅ on GaN", "family": "amorphous insulators on GaN and silicon carbide", "design": {"channel": "GaN", "host": "B", "guest": "Mg", "share": 0.3, "nitrogen": 0}, "what": "one periodic stack of amorphous B₀.₇Mg₀.₃O₁.₃₅ and GaN(0001), with two interfaces", "formula": "Ga120Mg18B42H18N120O90", "method": "Quenched from the melt with the learned potential PET-MAD, and partly relaxed in r²SCAN with the channel's inner planes held. The barriers use this stack's line-up, HSE06 edges for the channel, and dielectric-dependent PBE0 edges for the vibrating glass. The channel is two mirrored halves, whose backs are capped with hydrogen and face each other across a gap.", "check_against_measurements": {"summary": "Barriers for holes were compared with 18 photoemission values from three groups, mostly of simple oxides on GaN. A change of insulator within one group's values was 0.63 eV off, against 1.03 eV for predicting no change, but among the metal oxides alone it was hardly better than predicting no change. Barriers for electrons failed the same check (1.6 eV off, no better than no change), and oxynitrides, the interface's own dipole and the other properties are unchecked.", "properties": {"barrier for holes": {"bar": "missed, with an error in a change of 0.63 eV, where 0.5 was allowed and predicting no change gives 1.03", "least_change_taken_as_resolved": "0.65 eV"}}, "failed": {"barrier for electrons": "an error in a change of 1.63 eV, against a bar of 0.50 and 1.60 for predicting no change"}}, "known_limit": "Against 12 measured cases on GaN and SiC, ten of this method's conduction edges were within about 0.8 eV, as often high as low. MgO's was about 3 eV too low, and that of an oxide of Al and Ti 1.5 eV too high. So a change in the barrier for electrons between insulators was no better than predicting none.", "caveats": ["By our own rule, a cell is partly crystallised if its cations' strongest Bragg peak is over half a perfect crystal's. Glassy ones have 0.15 to 0.4 of it, and some lie between.", "The hybrid's gaps of these glasses can miss those of real films by about 2 eV either way. Silica's is 9.9 eV against a measured 8.9 (Afanas'ev and Stesmans, 2000), and MgO's barriers on GaN are 2.3 eV for holes and 0.1 for electrons, against a measured 1.2 and 2.8 (Supardan and colleagues, 2019)."], "quench_ps": 13.8, "partly_crystallised": false, "strongest_bragg_peak_of_the_cations": 0.156, "barriers_ev": {"electrons": 4.202, "holes": 1.482}, "r2scan_gap_at_one_k_point_ev": 1.346, "largest_force_left_ev_angstrom": 0.172, "structure_from_learned_potential": {"lattice_angstrom": [[9.567, 5.524, 0.0], [-9.567, 5.524, 0.0], [0.0, 0.0, 50.1]], "sites_fractional": [["Ga", 0.0036, 0.5051, 0.5613], ["Ga", 0.1733, 0.8376, 0.5552], ["Ga", 0.9994, 0.9964, 0.5594], ["Ga", 0.1642, 0.3346, 0.5611], ["Ga", 0.3346, 0.6752, 0.5598], ["Ga", 0.3324, 0.1672, 0.5595], ["Ga", 0.5052, 0.5039, 0.5611], ["Ga", 0.6589, 0.8316, 0.5607], ["Ga", 0.5059, 0.0066, 0.5592], ["Ga", 0.6652, 0.3295, 0.5601], ["Ga", 0.8342, 0.672, 0.5587], ["Ga", 0.8404, 0.1694, 0.5601], ["N", 0.1671, 0.6673, 0.5464], ["N", 0.3408, 0.0079, 0.5454], ["N", 0.1642, 0.1666, 0.5477], ["N", 0.3358, 0.5034, 0.5494], ["N", 0.4997, 0.8389, 0.546], ["N", 0.4989, 0.3339, 0.5479], ["N", 0.6665, 0.6689, 0.547], ["N", 0.8318, 0.9952, 0.5484], ["N", 0.6755, 0.1712, 0.5465], ["N", 0.8321, 0.5009, 0.5489], ["N", 0.0019, 0.8339, 0.5456], ["N", 0.0027, 0.3403, 0.5468], ["Ga", 0.1666, 0.6654, 0.5077], ["Ga", 0.3356, 0.0021, 0.5072], ["Ga", 0.1662, 0.1669, 0.5084], ["Ga", 0.3338, 0.5003, 0.5092], ["Ga", 0.5001, 0.8343, 0.5078], ["Ga", 0.4999, 0.3335, 0.5085], ["Ga", 0.6662, 0.6669, 0.5082], ["Ga", 0.8325, 0.999, 0.5087], ["Ga", 0.6682, 0.1673, 0.508], ["Ga", 0.8335, 0.4997, 0.5089], ["Ga", 0.9995, 0.8334, 0.5071], ["Ga", 0.0003, 0.3345, 0.5084], ["N", 0.0, 0.5, 0.4954], ["N", 0.1667, 0.8333, 0.4954], ["N", 0.0, 0.0, 0.4954], ["N", 0.1667, 0.3333, 0.4954], ["N", 0.3333, 0.6667, 0.4954], ["N", 0.3333, 0.1667, 0.4954], ["N", 0.5, 0.5, 0.4954], ["N", 0.6667, 0.8333, 0.4954], ["N", 0.5, 0.0, 0.4954], ["N", 0.6667, 0.3333, 0.4954], ["N", 0.8333, 0.6667, 0.4954], ["N", 0.8333, 0.1667, 0.4954], ["Ga", 0.0, 0.5, 0.4564], ["Ga", 0.1667, 0.8333, 0.4564], ["Ga", 0.0, 0.0, 0.4564], ["Ga", 0.1667, 0.3333, 0.4564], ["Ga", 0.3333, 0.6667, 0.4564], ["Ga", 0.3333, 0.1667, 0.4564], ["Ga", 0.5, 0.5, 0.4564], ["Ga", 0.6667, 0.8333, 0.4564], ["Ga", 0.5, 0.0, 0.4564], ["Ga", 0.6667, 0.3333, 0.4564], ["Ga", 0.8333, 0.6667, 0.4564], ["Ga", 0.8333, 0.1667, 0.4564], ["N", 0.1667, 0.6667, 0.4436], ["N", 0.3333, 1.0, 0.4436], ["N", 0.1667, 0.1667, 0.4436], ["N", 0.3333, 0.5, 0.4436], ["N", 0.5, 0.8333, 0.4436], ["N", 0.5, 0.3333, 0.4436], ["N", 0.6667, 0.6667, 0.4436], ["N", 0.8333, 1.0, 0.4436], ["N", 0.6667, 0.1667, 0.4436], ["N", 0.8333, 0.5, 0.4436], ["N", 0.0, 0.8333, 0.4436], ["N", 1.0, 0.3333, 0.4436], ["Ga", 0.1667, 0.6667, 0.4045], ["Ga", 0.3333, 1.0, 0.4045], ["Ga", 0.1667, 0.1667, 0.4045], ["Ga", 0.3333, 0.5, 0.4045], ["Ga", 0.5, 0.8333, 0.4045], ["Ga", 0.5, 0.3333, 0.4045], ["Ga", 0.6667, 0.6667, 0.4045], ["Ga", 0.8333, 1.0, 0.4045], ["Ga", 0.6667, 0.1667, 0.4045], ["Ga", 0.8333, 0.5, 0.4045], ["Ga", 0.0, 0.8333, 0.4045], ["Ga", 1.0, 0.3333, 0.4045], ["N", 0.0, 0.5, 0.3917], ["N", 0.1667, 0.8333, 0.3917], ["N", 0.0, 0.0, 0.3917], ["N", 0.1667, 0.3333, 0.3917], ["N", 0.3333, 0.6667, 0.3917], ["N", 0.3333, 0.1667, 0.3917], ["N", 0.5, 0.5, 0.3917], ["N", 0.6667, 0.8333, 0.3917], ["N", 0.5, 0.0, 0.3917], ["N", 0.6667, 0.3333, 0.3917], ["N", 0.8333, 0.6667, 0.3917], ["N", 0.8333, 0.1667, 0.3917], ["Ga", 0.0, 0.5, 0.3527], ["Ga", 0.1667, 0.8333, 0.3527], ["Ga", 0.0, 0.0, 0.3527], ["Ga", 0.1667, 0.3333, 0.3527], ["Ga", 0.3333, 0.6667, 0.3527], ["Ga", 0.3333, 0.1667, 0.3527], ["Ga", 0.5, 0.5, 0.3527], ["Ga", 0.6667, 0.8333, 0.3527], ["Ga", 0.5, 0.0, 0.3527], ["Ga", 0.6667, 0.3333, 0.3527], ["Ga", 0.8333, 0.6667, 0.3527], ["Ga", 0.8333, 0.1667, 0.3527], ["N", 0.1667, 0.6667, 0.3399], ["N", 0.3333, 1.0, 0.3399], ["N", 0.1667, 0.1667, 0.3399], ["N", 0.3333, 0.5, 0.3399], ["N", 0.5, 0.8333, 0.3399], ["N", 0.5, 0.3333, 0.3399], ["N", 0.6667, 0.6667, 0.3399], ["N", 0.8333, 1.0, 0.3399], ["N", 0.6667, 0.1667, 0.3399], ["N", 0.8333, 0.5, 0.3399], ["N", 0.0, 0.8333, 0.3399], ["N", 1.0, 0.3333, 0.3399], ["H", 0.3333, 1.0, 0.3195], ["H", 0.1667, 0.1667, 0.3195], ["H", 0.3333, 0.5, 0.3195], ["H", 0.5, 0.8333, 0.3195], ["H", 0.6667, 0.6667, 0.3195], ["H", 0.6667, 0.1667, 0.3195], ["H", 0.8333, 0.5, 0.3195], ["H", 0.0, 0.8333, 0.3195], ["H", 1.0, 0.3333, 0.3195], ["Ga", 0.9996, 0.4955, 0.003], ["Ga", 0.1643, 0.8361, 0.9992], ["Ga", 0.9907, 0.004, 0.0006], ["Ga", 0.1629, 0.3331, 0.9994], ["Ga", 0.3246, 0.6646, 0.9988], ["Ga", 0.3299, 0.1609, 0.0008], ["Ga", 0.4949, 0.5001, 0.0015], ["Ga", 0.6701, 0.8236, 0.0004], ["Ga", 0.5047, 0.9984, 0.9997], ["Ga", 0.6617, 0.3378, 0.9977], ["Ga", 0.8399, 0.6662, 0.0001], ["Ga", 0.834, 0.1717, 0.0031], ["N", 0.1637, 0.6713, 0.0133], ["N", 0.3375, 0.9981, 0.0131], ["N", 0.1626, 0.1633, 0.0122], ["N", 0.328, 0.5016, 0.0128], ["N", 0.5001, 0.8266, 0.0109], ["N", 0.4947, 0.3316, 0.0121], ["N", 0.6674, 0.6567, 0.0137], ["N", 0.8249, 0.9975, 0.014], ["N", 0.6642, 0.1724, 0.0117], ["N", 0.8292, 0.4939, 0.0127], ["N", 0.9994, 0.8412, 0.0122], ["N", 0.0019, 0.3305, 0.0155], ["Ga", 0.1671, 0.6682, 0.0519], ["Ga", 0.3339, 0.9994, 0.0518], ["Ga", 0.166, 0.1663, 0.0516], ["Ga", 0.3319, 0.5003, 0.0517], ["Ga", 0.4998, 0.8319, 0.0511], ["Ga", 0.4998, 0.333, 0.0516], ["Ga", 0.667, 0.6652, 0.0523], ["Ga", 0.8324, 0.9993, 0.0525], ["Ga", 0.6658, 0.168, 0.0515], ["Ga", 0.832, 0.4986, 0.0518], ["Ga", 0.0005, 0.8347, 0.0516], ["Ga", 0.0011, 0.333, 0.0532], ["N", 0.0, 0.5, 0.0646], ["N", 0.1667, 0.8333, 0.0646], ["N", 0.0, 0.0, 0.0646], ["N", 0.1667, 0.3333, 0.0646], ["N", 0.3333, 0.6667, 0.0646], ["N", 0.3333, 0.1667, 0.0646], ["N", 0.5, 0.5, 0.0646], ["N", 0.6667, 0.8333, 0.0646], ["N", 0.5, 0.0, 0.0646], ["N", 0.6667, 0.3333, 0.0646], ["N", 0.8333, 0.6667, 0.0646], ["N", 0.8333, 0.1667, 0.0646], ["Ga", 0.0, 0.5, 0.1037], ["Ga", 0.1667, 0.8333, 0.1037], ["Ga", 0.0, 0.0, 0.1037], ["Ga", 0.1667, 0.3333, 0.1037], ["Ga", 0.3333, 0.6667, 0.1037], ["Ga", 0.3333, 0.1667, 0.1037], ["Ga", 0.5, 0.5, 0.1037], ["Ga", 0.6667, 0.8333, 0.1037], ["Ga", 0.5, 0.0, 0.1037], ["Ga", 0.6667, 0.3333, 0.1037], ["Ga", 0.8333, 0.6667, 0.1037], ["Ga", 0.8333, 0.1667, 0.1037], ["N", 0.1667, 0.6667, 0.1165], ["N", 0.3333, 1.0, 0.1165], ["N", 0.1667, 0.1667, 0.1165], ["N", 0.3333, 0.5, 0.1165], ["N", 0.5, 0.8333, 0.1165], ["N", 0.5, 0.3333, 0.1165], ["N", 0.6667, 0.6667, 0.1165], ["N", 0.8333, 1.0, 0.1165], ["N", 0.6667, 0.1667, 0.1165], ["N", 0.8333, 0.5, 0.1165], ["N", 0.0, 0.8333, 0.1165], ["N", 1.0, 0.3333, 0.1165], ["Ga", 0.1667, 0.6667, 0.1555], ["Ga", 0.3333, 1.0, 0.1555], ["Ga", 0.1667, 0.1667, 0.1555], ["Ga", 0.3333, 0.5, 0.1555], ["Ga", 0.5, 0.8333, 0.1555], ["Ga", 0.5, 0.3333, 0.1555], ["Ga", 0.6667, 0.6667, 0.1555], ["Ga", 0.8333, 1.0, 0.1555], ["Ga", 0.6667, 0.1667, 0.1555], ["Ga", 0.8333, 0.5, 0.1555], ["Ga", 0.0, 0.8333, 0.1555], ["Ga", 1.0, 0.3333, 0.1555], ["N", 0.0, 0.5, 0.1683], ["N", 0.1667, 0.8333, 0.1683], ["N", 0.0, 0.0, 0.1683], ["N", 0.1667, 0.3333, 0.1683], ["N", 0.3333, 0.6667, 0.1683], ["N", 0.3333, 0.1667, 0.1683], ["N", 0.5, 0.5, 0.1683], ["N", 0.6667, 0.8333, 0.1683], ["N", 0.5, 0.0, 0.1683], ["N", 0.6667, 0.3333, 0.1683], ["N", 0.8333, 0.6667, 0.1683], ["N", 0.8333, 0.1667, 0.1683], ["Ga", 0.0, 0.5, 0.2074], ["Ga", 0.1667, 0.8333, 0.2074], ["Ga", 0.0, 0.0, 0.2074], ["Ga", 0.1667, 0.3333, 0.2074], ["Ga", 0.3333, 0.6667, 0.2074], ["Ga", 0.3333, 0.1667, 0.2074], ["Ga", 0.5, 0.5, 0.2074], ["Ga", 0.6667, 0.8333, 0.2074], ["Ga", 0.5, 0.0, 0.2074], ["Ga", 0.6667, 0.3333, 0.2074], ["Ga", 0.8333, 0.6667, 0.2074], ["Ga", 0.8333, 0.1667, 0.2074], ["N", 0.1667, 0.6667, 0.2201], ["N", 0.3333, 1.0, 0.2201], ["N", 0.1667, 0.1667, 0.2201], ["N", 0.3333, 0.5, 0.2201], ["N", 0.5, 0.8333, 0.2201], ["N", 0.5, 0.3333, 0.2201], ["N", 0.6667, 0.6667, 0.2201], ["N", 0.8333, 1.0, 0.2201], ["N", 0.6667, 0.1667, 0.2201], ["N", 0.8333, 0.5, 0.2201], ["N", 0.0, 0.8333, 0.2201], ["N", 1.0, 0.3333, 0.2201], ["H", 0.3333, 1.0, 0.2405], ["H", 0.1667, 0.1667, 0.2405], ["H", 0.3333, 0.5, 0.2405], ["H", 0.5, 0.8333, 0.2405], ["H", 0.6667, 0.6667, 0.2405], ["H", 0.6667, 0.1667, 0.2405], ["H", 0.8333, 0.5, 0.2405], ["H", 0.0, 0.8333, 0.2405], ["H", 1.0, 0.3333, 0.2405], ["Mg", 0.2816, 0.803, 0.9323], ["O", 0.8799, 0.5121, 0.8503], ["O", 0.1608, 0.2449, 0.6754], ["B", 0.9672, 0.1815, 0.8299], ["B", 0.0849, 0.6901, 0.7635], ["O", 0.2832, 0.1222, 0.5968], ["B", 0.9648, 0.1263, 0.7834], ["B", 0.1251, 0.112, 0.6689], ["O", 0.3274, 0.928, 0.6388], ["B", 0.9369, 0.8645, 0.6815], ["O", 0.0344, 0.9452, 0.597], ["B", 0.595, 0.9573, 0.9439], ["O", 0.0605, 0.9035, 0.8311], ["O", 0.8528, 0.4626, 0.7881], ["B", 0.7088, 0.9067, 0.879], ["Mg", 0.7096, 0.5048, 0.6188], ["O", 0.8414, 0.6976, 0.5958], ["O", 0.5793, 0.1993, 0.9035], ["B", 0.4566, 0.5024, 0.6191], ["O", 0.0998, 0.7931, 0.8679], ["O", 0.6019, 0.7954, 0.5955], ["O", 0.6372, 0.3762, 0.9598], ["O", 0.0184, 0.4441, 0.8298], ["B", 0.2969, 0.0143, 0.9518], ["O", 0.6144, 0.786, 0.8942], ["Mg", 0.1179, 0.4482, 0.7978], ["O", 0.632, 0.5393, 0.9285], ["O", 0.3269, 0.6499, 0.7394], ["B", 0.5703, 0.1705, 0.6076], ["B", 0.9513, 0.6144, 0.9467], ["B", 0.4616, 0.2543, 0.8165], ["O", 0.8361, 0.5297, 0.9322], ["O", 0.8856, 0.1759, 0.595], ["O", 0.5958, 0.3087, 0.8201], ["B", 0.8454, 0.0704, 0.9556], ["B", 0.4969, 0.5179, 0.9345], ["O", 0.9458, 0.6724, 0.97], ["Mg", 0.2089, 0.9, 0.6721], ["Mg", 0.1644, 0.1047, 0.817], ["O", 0.7471, 0.2491, 0.8678], ["O", 0.4419, 0.6165, 0.6241], ["Mg", 0.422, 0.6426, 0.7074], ["Mg", 0.0084, 0.1967, 0.7005], ["Mg", 0.7221, 0.8847, 0.7061], ["B", 0.3702, 0.0128, 0.8359], ["B", 0.2401, 0.6573, 0.6718], ["O", 0.0608, 0.1612, 0.8412], ["O", 0.343, 0.1425, 0.9639], ["O", 0.1848, 0.7692, 0.7449], ["O", 0.7156, 0.7789, 0.9672], ["O", 0.6918, 0.4174, 0.8819], ["O", 0.1928, 0.0668, 0.6535], ["Mg", 0.8651, 0.8139, 0.8418], ["Mg", 0.9388, 0.6357, 0.6567], ["O", 0.5572, 0.6088, 0.6826], ["O", 0.4417, 0.2836, 0.6788], ["O", 0.2035, 0.8776, 0.5914], ["B", 0.6737, 0.63, 0.7974], ["B", 0.7865, 0.527, 0.8664], ["O", 0.0473, 0.4665, 0.9696], ["B", 0.0052, 0.2825, 0.6061], ["B", 0.1806, 0.9851, 0.5973], ["B", 0.4037, 0.4504, 0.8034], ["O", 0.5442, 0.0014, 0.9634], ["O", 0.359, 0.1081, 0.8188], ["B", 0.2413, 0.381, 0.7258], ["O", 0.7236, 0.5805, 0.7766], ["B", 0.1375, 0.8561, 0.8431], ["O", 0.1124, 0.5872, 0.869], ["O", 0.1333, 0.5995, 0.7719], ["O", 0.3185, 0.7974, 0.6832], ["O", 0.8323, 0.1467, 0.8393], ["Mg", 0.8892, 0.8431, 0.7741], ["B", 0.841, 0.5657, 0.779], ["B", 0.1368, 0.5813, 0.9565], ["O", 0.7731, 0.7578, 0.8071], ["O", 0.997, 0.0111, 0.6819], ["O", 0.0201, 0.7797, 0.6289], ["O", 0.5369, 0.0521, 0.5945], ["O", 0.9852, 0.3531, 0.627], ["O", 0.6767, 0.0115, 0.8762], ["B", 0.5245, 0.7512, 0.9151], ["O", 0.4505, 0.4923, 0.9646], ["B", 0.9596, 0.7989, 0.6082], ["B", 0.6687, 0.2834, 0.8846], ["O", 0.344, 0.0172, 0.9265], ["Mg", 0.1973, 0.7431, 0.6193], ["B", 0.8407, 0.0304, 0.7416], ["O", 0.5404, 0.5626, 0.8057], ["B", 0.0109, 0.517, 0.85], ["O", 0.8804, 0.1189, 0.763], ["O", 0.9211, 0.0004, 0.9619], ["O", 0.3535, 0.7233, 0.5961], ["B", 0.7027, 0.482, 0.9413], ["B", 0.6836, 0.6548, 0.672], ["B", 0.3852, 0.1681, 0.6909], ["O", 0.2018, 0.31, 0.9643], ["O", 0.2615, 0.8749, 0.8324], ["O", 0.5386, 0.845, 0.6992], ["O", 0.9666, 0.6949, 0.7698], ["O", 0.4971, 0.8545, 0.9261], ["O", 0.2966, 0.4656, 0.7974], ["O", 0.7907, 0.7959, 0.6819], ["O", 0.0309, 0.5434, 0.5976], ["O", 0.8057, 0.8923, 0.7434], ["O", 0.2775, 0.6621, 0.9617], ["B", 0.2372, 0.6757, 0.75], ["B", 0.8295, 0.8545, 0.951], ["O", 0.8704, 0.187, 0.9673], ["O", 0.0822, 0.636, 0.9375], ["B", 0.4584, 0.0171, 0.6457], ["O", 0.7851, 0.6467, 0.8662], ["O", 0.5285, 0.9946, 0.6661], ["O", 0.1135, 0.3107, 0.7314], ["O", 0.135, 0.6476, 0.6558], ["B", 0.9558, 0.4553, 0.6196], ["O", 0.7328, 0.5988, 0.6542], ["Mg", 0.3632, 0.2044, 0.6355], ["Mg", 0.4702, 0.234, 0.9307], ["O", 0.4049, 0.3956, 0.6361], ["O", 0.2833, 0.7895, 0.8931], ["O", 0.8165, 0.8995, 0.8704], ["O", 0.8677, 0.8203, 0.9292], ["O", 0.9839, 0.2281, 0.8023], ["O", 0.3235, 0.0469, 0.7005], ["O", 0.7321, 0.9967, 0.9385], ["O", 0.8609, 0.4757, 0.6324], ["B", 0.4711, 0.7184, 0.6052], ["O", 0.3807, 0.3693, 0.9286], ["O", 0.008, 0.7972, 0.6825], ["O", 0.2799, 0.565, 0.6782], ["O", 0.2191, 0.8875, 0.9637], ["O", 0.636, 0.3055, 0.5974], ["O", 0.0204, 0.0422, 0.7864], ["O", 0.3794, 0.3148, 0.8099], ["B", 0.7547, 0.1333, 0.8614], ["B", 0.3266, 0.3759, 0.9536], ["Mg", 0.7668, 0.7278, 0.8984], ["Mg", 0.7911, 0.3582, 0.8209], ["Mg", 0.4454, 0.9953, 0.8913], ["O", 0.8325, 0.0793, 0.7169], ["O", 0.5374, 0.5004, 0.5976], ["O", 0.4681, 0.6229, 0.9254], ["O", 0.5257, 0.1564, 0.6344], ["B", 0.4645, 0.8801, 0.6833], ["O", 0.4606, 0.0521, 0.8554], ["B", 0.1704, 0.725, 0.8769], ["O", 0.1369, 0.3237, 0.5971], ["O", 0.3646, 0.4401, 0.717], ["Mg", 0.3637, 0.4248, 0.6737]]}, "structure_after_r2scan": {"lattice_angstrom": [[9.567, 5.524, 0.0], [-9.567, 5.524, 0.0], [0.0, 0.0, 50.1]], "sites_fractional": [["Ga", 0.005, 0.5036, 0.5605], ["Ga", 0.1721, 0.8368, 0.5552], ["Ga", 0.9965, 0.0063, 0.563], ["Ga", 0.1717, 0.3371, 0.5605], ["Ga", 0.335, 0.6734, 0.5596], ["Ga", 0.3323, 0.1645, 0.5598], ["Ga", 0.5066, 0.501, 0.5616], ["Ga", 0.6572, 0.8266, 0.5601], ["Ga", 0.5073, 0.0044, 0.5594], ["Ga", 0.6663, 0.3277, 0.5604], ["Ga", 0.8371, 0.673, 0.5594], ["Ga", 0.8424, 0.161, 0.5592], ["N", 0.168, 0.6671, 0.5462], ["N", 0.3426, 0.0068, 0.5456], ["N", 0.1658, 0.1662, 0.548], ["N", 0.3401, 0.5048, 0.5487], ["N", 0.4992, 0.837, 0.5459], ["N", 0.4998, 0.3312, 0.5481], ["N", 0.6674, 0.6648, 0.5471], ["N", 0.8268, 0.9873, 0.5468], ["N", 0.6785, 0.1701, 0.5469], ["N", 0.8331, 0.5002, 0.5488], ["N", 0.0026, 0.839, 0.5466], ["N", 0.0038, 0.3371, 0.547], ["Ga", 0.1669, 0.6658, 0.5076], ["Ga", 0.3359, 0.0021, 0.5074], ["Ga", 0.1657, 0.1658, 0.5088], ["Ga", 0.3346, 0.5006, 0.509], ["Ga", 0.5002, 0.8343, 0.5078], ["Ga", 0.4997, 0.3332, 0.5087], ["Ga", 0.6665, 0.6665, 0.5084], ["Ga", 0.8325, 0.9975, 0.5083], ["Ga", 0.6687, 0.1673, 0.5082], ["Ga", 0.8333, 0.4998, 0.509], ["Ga", 0.9992, 0.8346, 0.5081], ["Ga", 0.0004, 0.334, 0.5084], ["N", 0.0, 0.5, 0.4954], ["N", 0.1667, 0.8333, 0.4954], ["N", 0.0, 0.0, 0.4954], ["N", 0.1667, 0.3333, 0.4954], ["N", 0.3333, 0.6667, 0.4954], ["N", 0.3333, 0.1667, 0.4954], ["N", 0.5, 0.5, 0.4954], ["N", 0.6667, 0.8333, 0.4954], ["N", 0.5, 0.0, 0.4954], ["N", 0.6667, 0.3333, 0.4954], ["N", 0.8333, 0.6667, 0.4954], ["N", 0.8333, 0.1667, 0.4954], ["Ga", 0.0, 0.5, 0.4564], ["Ga", 0.1667, 0.8333, 0.4564], ["Ga", 0.0, 0.0, 0.4564], ["Ga", 0.1667, 0.3333, 0.4564], ["Ga", 0.3333, 0.6667, 0.4564], ["Ga", 0.3333, 0.1667, 0.4564], ["Ga", 0.5, 0.5, 0.4564], ["Ga", 0.6667, 0.8333, 0.4564], ["Ga", 0.5, 0.0, 0.4564], ["Ga", 0.6667, 0.3333, 0.4564], ["Ga", 0.8333, 0.6667, 0.4564], ["Ga", 0.8333, 0.1667, 0.4564], ["N", 0.1667, 0.6667, 0.4436], ["N", 0.3333, 1.0, 0.4436], ["N", 0.1667, 0.1667, 0.4436], ["N", 0.3333, 0.5, 0.4436], ["N", 0.5, 0.8333, 0.4436], ["N", 0.5, 0.3333, 0.4436], ["N", 0.6667, 0.6667, 0.4436], ["N", 0.8333, 1.0, 0.4436], ["N", 0.6667, 0.1667, 0.4436], ["N", 0.8333, 0.5, 0.4436], ["N", 0.0, 0.8333, 0.4436], ["N", 1.0, 0.3333, 0.4436], ["Ga", 0.1667, 0.6667, 0.4045], ["Ga", 0.3333, 1.0, 0.4045], ["Ga", 0.1667, 0.1667, 0.4045], ["Ga", 0.3333, 0.5, 0.4045], ["Ga", 0.5, 0.8333, 0.4045], ["Ga", 0.5, 0.3333, 0.4045], ["Ga", 0.6667, 0.6667, 0.4045], ["Ga", 0.8333, 1.0, 0.4045], ["Ga", 0.6667, 0.1667, 0.4045], ["Ga", 0.8333, 0.5, 0.4045], ["Ga", 0.0, 0.8333, 0.4045], ["Ga", 1.0, 0.3333, 0.4045], ["N", 0.0, 0.5, 0.3917], ["N", 0.1667, 0.8333, 0.3917], ["N", 0.0, 0.0, 0.3917], ["N", 0.1667, 0.3333, 0.3917], ["N", 0.3333, 0.6667, 0.3917], ["N", 0.3333, 0.1667, 0.3917], ["N", 0.5, 0.5, 0.3917], ["N", 0.6667, 0.8333, 0.3917], ["N", 0.5, 0.0, 0.3917], ["N", 0.6667, 0.3333, 0.3917], ["N", 0.8333, 0.6667, 0.3917], ["N", 0.8333, 0.1667, 0.3917], ["Ga", 0.0, 0.5, 0.3527], ["Ga", 0.1667, 0.8333, 0.3527], ["Ga", 0.0, 0.0, 0.3527], ["Ga", 0.1667, 0.3333, 0.3527], ["Ga", 0.3333, 0.6667, 0.3527], ["Ga", 0.3333, 0.1667, 0.3527], ["Ga", 0.5, 0.5, 0.3527], ["Ga", 0.6667, 0.8333, 0.3527], ["Ga", 0.5, 0.0, 0.3527], ["Ga", 0.6667, 0.3333, 0.3527], ["Ga", 0.8333, 0.6667, 0.3527], ["Ga", 0.8333, 0.1667, 0.3527], ["N", 0.1667, 0.6667, 0.3399], ["N", 0.3333, 1.0, 0.3399], ["N", 0.1667, 0.1667, 0.3399], ["N", 0.3333, 0.5, 0.3399], ["N", 0.5, 0.8333, 0.3399], ["N", 0.5, 0.3333, 0.3399], ["N", 0.6667, 0.6667, 0.3399], ["N", 0.8333, 1.0, 0.3399], ["N", 0.6667, 0.1667, 0.3399], ["N", 0.8333, 0.5, 0.3399], ["N", 0.0, 0.8333, 0.3399], ["N", 1.0, 0.3333, 0.3399], ["H", 0.3333, 1.0, 0.3195], ["H", 0.1667, 0.1667, 0.3195], ["H", 0.3333, 0.5, 0.3195], ["H", 0.5, 0.8333, 0.3195], ["H", 0.6667, 0.6667, 0.3195], ["H", 0.6667, 0.1667, 0.3195], ["H", 0.8333, 0.5, 0.3195], ["H", 0.0, 0.8333, 0.3195], ["H", 1.0, 0.3333, 0.3195], ["Ga", 0.0003, 0.4998, 0.002], ["Ga", 0.1648, 0.8358, 0.999], ["Ga", 0.9955, 0.0065, 0.0011], ["Ga", 0.1622, 0.3374, 0.9984], ["Ga", 0.328, 0.6669, 0.999], ["Ga", 0.3305, 0.1617, 0.0006], ["Ga", 0.4933, 0.4993, 0.0024], ["Ga", 0.6768, 0.8222, 0.0015], ["Ga", 0.5052, 0.0002, 0.9997], ["Ga", 0.6631, 0.3408, 0.9976], ["Ga", 0.839, 0.6729, 0.9978], ["Ga", 0.8343, 0.174, 0.0026], ["N", 0.1665, 0.6728, 0.0133], ["N", 0.3379, 0.9987, 0.0131], ["N", 0.1652, 0.1677, 0.0122], ["N", 0.3272, 0.5023, 0.0129], ["N", 0.5051, 0.8292, 0.0105], ["N", 0.4953, 0.3315, 0.0122], ["N", 0.6637, 0.6541, 0.0147], ["N", 0.8279, 0.9999, 0.0138], ["N", 0.6649, 0.174, 0.0117], ["N", 0.8294, 0.4978, 0.0123], ["N", 0.0012, 0.8419, 0.0122], ["N", 0.0006, 0.3321, 0.0152], ["Ga", 0.167, 0.6682, 0.0518], ["Ga", 0.3336, 0.9993, 0.0516], ["Ga", 0.1665, 0.1672, 0.0515], ["Ga", 0.3314, 0.5002, 0.0517], ["Ga", 0.5003, 0.8322, 0.051], ["Ga", 0.5, 0.3328, 0.0516], ["Ga", 0.6668, 0.6647, 0.0527], ["Ga", 0.8328, 0.0, 0.0525], ["Ga", 0.666, 0.1685, 0.0514], ["Ga", 0.832, 0.4994, 0.0513], ["Ga", 0.0004, 0.8341, 0.0514], ["Ga", 0.0012, 0.3334, 0.0529], ["N", 0.0, 0.5, 0.0646], ["N", 0.1667, 0.8333, 0.0646], ["N", 0.0, 0.0, 0.0646], ["N", 0.1667, 0.3333, 0.0646], ["N", 0.3333, 0.6667, 0.0646], ["N", 0.3333, 0.1667, 0.0646], ["N", 0.5, 0.5, 0.0646], ["N", 0.6667, 0.8333, 0.0646], ["N", 0.5, 0.0, 0.0646], ["N", 0.6667, 0.3333, 0.0646], ["N", 0.8333, 0.6667, 0.0646], ["N", 0.8333, 0.1667, 0.0646], ["Ga", 0.0, 0.5, 0.1037], ["Ga", 0.1667, 0.8333, 0.1037], ["Ga", 0.0, 0.0, 0.1037], ["Ga", 0.1667, 0.3333, 0.1037], ["Ga", 0.3333, 0.6667, 0.1037], ["Ga", 0.3333, 0.1667, 0.1037], ["Ga", 0.5, 0.5, 0.1037], ["Ga", 0.6667, 0.8333, 0.1037], ["Ga", 0.5, 0.0, 0.1037], ["Ga", 0.6667, 0.3333, 0.1037], ["Ga", 0.8333, 0.6667, 0.1037], ["Ga", 0.8333, 0.1667, 0.1037], ["N", 0.1667, 0.6667, 0.1165], ["N", 0.3333, 1.0, 0.1165], ["N", 0.1667, 0.1667, 0.1165], ["N", 0.3333, 0.5, 0.1165], ["N", 0.5, 0.8333, 0.1165], ["N", 0.5, 0.3333, 0.1165], ["N", 0.6667, 0.6667, 0.1165], ["N", 0.8333, 1.0, 0.1165], ["N", 0.6667, 0.1667, 0.1165], ["N", 0.8333, 0.5, 0.1165], ["N", 0.0, 0.8333, 0.1165], ["N", 1.0, 0.3333, 0.1165], ["Ga", 0.1667, 0.6667, 0.1555], ["Ga", 0.3333, 1.0, 0.1555], ["Ga", 0.1667, 0.1667, 0.1555], ["Ga", 0.3333, 0.5, 0.1555], ["Ga", 0.5, 0.8333, 0.1555], ["Ga", 0.5, 0.3333, 0.1555], ["Ga", 0.6667, 0.6667, 0.1555], ["Ga", 0.8333, 1.0, 0.1555], ["Ga", 0.6667, 0.1667, 0.1555], ["Ga", 0.8333, 0.5, 0.1555], ["Ga", 0.0, 0.8333, 0.1555], ["Ga", 1.0, 0.3333, 0.1555], ["N", 0.0, 0.5, 0.1683], ["N", 0.1667, 0.8333, 0.1683], ["N", 0.0, 0.0, 0.1683], ["N", 0.1667, 0.3333, 0.1683], ["N", 0.3333, 0.6667, 0.1683], ["N", 0.3333, 0.1667, 0.1683], ["N", 0.5, 0.5, 0.1683], ["N", 0.6667, 0.8333, 0.1683], ["N", 0.5, 0.0, 0.1683], ["N", 0.6667, 0.3333, 0.1683], ["N", 0.8333, 0.6667, 0.1683], ["N", 0.8333, 0.1667, 0.1683], ["Ga", 0.0, 0.5, 0.2074], ["Ga", 0.1667, 0.8333, 0.2074], ["Ga", 0.0, 0.0, 0.2074], ["Ga", 0.1667, 0.3333, 0.2074], ["Ga", 0.3333, 0.6667, 0.2074], ["Ga", 0.3333, 0.1667, 0.2074], ["Ga", 0.5, 0.5, 0.2074], ["Ga", 0.6667, 0.8333, 0.2074], ["Ga", 0.5, 0.0, 0.2074], ["Ga", 0.6667, 0.3333, 0.2074], ["Ga", 0.8333, 0.6667, 0.2074], ["Ga", 0.8333, 0.1667, 0.2074], ["N", 0.1667, 0.6667, 0.2201], ["N", 0.3333, 1.0, 0.2201], ["N", 0.1667, 0.1667, 0.2201], ["N", 0.3333, 0.5, 0.2201], ["N", 0.5, 0.8333, 0.2201], ["N", 0.5, 0.3333, 0.2201], ["N", 0.6667, 0.6667, 0.2201], ["N", 0.8333, 1.0, 0.2201], ["N", 0.6667, 0.1667, 0.2201], ["N", 0.8333, 0.5, 0.2201], ["N", 0.0, 0.8333, 0.2201], ["N", 1.0, 0.3333, 0.2201], ["H", 0.3333, 1.0, 0.2405], ["H", 0.1667, 0.1667, 0.2405], ["H", 0.3333, 0.5, 0.2405], ["H", 0.5, 0.8333, 0.2405], ["H", 0.6667, 0.6667, 0.2405], ["H", 0.6667, 0.1667, 0.2405], ["H", 0.8333, 0.5, 0.2405], ["H", 0.0, 0.8333, 0.2405], ["H", 1.0, 0.3333, 0.2405], ["Mg", 0.2778, 0.8037, 0.9315], ["O", 0.8723, 0.5149, 0.8511], ["O", 0.1785, 0.2357, 0.6797], ["B", 0.9403, 0.1681, 0.828], ["B", 0.0303, 0.6627, 0.7669], ["O", 0.2848, 0.1146, 0.5972], ["B", 0.9355, 0.1025, 0.7822], ["B", 0.1516, 0.1067, 0.6727], ["O", 0.3338, 0.9143, 0.6376], ["B", 0.9665, 0.8514, 0.6838], ["O", 0.0379, 0.9343, 0.5987], ["B", 0.5873, 0.9509, 0.9456], ["O", 0.0448, 0.897, 0.8321], ["O", 0.8112, 0.4252, 0.7905], ["B", 0.7129, 0.9122, 0.8806], ["Mg", 0.7134, 0.4951, 0.6202], ["O", 0.843, 0.6881, 0.5966], ["O", 0.5722, 0.1933, 0.9026], ["B", 0.4632, 0.4961, 0.6208], ["O", 0.09, 0.79, 0.869], ["O", 0.6021, 0.7832, 0.5948], ["O", 0.6428, 0.3787, 0.9592], ["O", 0.9947, 0.4242, 0.8314], ["B", 0.296, 0.0141, 0.9515], ["O", 0.624, 0.7918, 0.8964], ["Mg", 0.0812, 0.4248, 0.7978], ["O", 0.6445, 0.5537, 0.9298], ["O", 0.2799, 0.6462, 0.741], ["B", 0.5779, 0.1622, 0.608], ["B", 0.9601, 0.609, 0.9467], ["B", 0.4386, 0.2535, 0.8213], ["O", 0.8432, 0.5327, 0.9321], ["O", 0.9365, 0.1354, 0.5889], ["O", 0.5715, 0.3137, 0.8269], ["B", 0.8441, 0.0614, 0.9572], ["B", 0.5068, 0.5252, 0.9352], ["O", 0.9588, 0.6602, 0.971], ["Mg", 0.2318, 0.9009, 0.6723], ["Mg", 0.145, 0.0984, 0.8174], ["O", 0.7336, 0.2457, 0.8659], ["O", 0.446, 0.609, 0.6249], ["Mg", 0.3876, 0.641, 0.7123], ["Mg", 0.0188, 0.1573, 0.7052], ["Mg", 0.7022, 0.8252, 0.7059], ["B", 0.3592, 0.0045, 0.8365], ["B", 0.2464, 0.6372, 0.6698], ["O", 0.0378, 0.1561, 0.8398], ["O", 0.3468, 0.1428, 0.9639], ["O", 0.1291, 0.7528, 0.7492], ["O", 0.7724, 0.775, 0.9721], ["O", 0.6921, 0.4181, 0.8841], ["O", 0.2196, 0.068, 0.6556], ["Mg", 0.8487, 0.8073, 0.8421], ["Mg", 0.9536, 0.6179, 0.6567], ["O", 0.5887, 0.6169, 0.686], ["O", 0.4665, 0.2953, 0.6863], ["O", 0.2087, 0.8707, 0.5913], ["B", 0.6346, 0.6062, 0.8017], ["B", 0.7811, 0.5286, 0.8679], ["O", 0.0674, 0.4657, 0.9705], ["B", 0.0196, 0.2623, 0.6023], ["B", 0.1836, 0.9757, 0.5982], ["B", 0.3698, 0.4392, 0.8057], ["O", 0.5371, 0.0049, 0.9631], ["O", 0.3403, 0.1056, 0.8231], ["B", 0.2503, 0.3638, 0.7303], ["O", 0.6669, 0.5304, 0.7836], ["B", 0.1232, 0.8518, 0.8441], ["O", 0.107, 0.5857, 0.8679], ["O", 0.0849, 0.5754, 0.7736], ["O", 0.321, 0.7793, 0.681], ["O", 0.8049, 0.1296, 0.8379], ["Mg", 0.8588, 0.8206, 0.7768], ["B", 0.7893, 0.5257, 0.7835], ["B", 0.1496, 0.5807, 0.9565], ["O", 0.7432, 0.7349, 0.8093], ["O", 0.0335, 0.9977, 0.6868], ["O", 0.0257, 0.7647, 0.6291], ["O", 0.552, 0.0461, 0.5947], ["O", 0.9476, 0.3095, 0.6173], ["O", 0.6756, 0.0138, 0.8784], ["B", 0.5285, 0.7552, 0.9162], ["O", 0.4583, 0.4976, 0.9654], ["B", 0.9628, 0.7875, 0.6091], ["B", 0.6628, 0.2821, 0.8845], ["O", 0.3399, 0.0157, 0.926], ["Mg", 0.2, 0.7291, 0.6185], ["B", 0.8179, 0.9897, 0.7405], ["O", 0.5014, 0.5576, 0.8096], ["B", 0.9982, 0.5096, 0.8503], ["O", 0.8558, 0.0878, 0.7605], ["O", 0.9357, 0.0078, 0.9619], ["O", 0.3543, 0.7105, 0.5961], ["B", 0.7103, 0.4874, 0.9413], ["B", 0.7099, 0.6485, 0.6741], ["B", 0.4192, 0.1711, 0.6936], ["O", 0.2106, 0.3131, 0.9639], ["O", 0.2463, 0.869, 0.8332], ["O", 0.5331, 0.8299, 0.7008], ["O", 0.9095, 0.6599, 0.7738], ["O", 0.4957, 0.8566, 0.9261], ["O", 0.2609, 0.4456, 0.7971], ["O", 0.8225, 0.7876, 0.683], ["O", 0.0365, 0.5355, 0.5967], ["O", 0.7708, 0.8503, 0.7452], ["O", 0.288, 0.67, 0.9618], ["B", 0.1868, 0.6628, 0.7526], ["B", 0.8652, 0.8608, 0.9524], ["O", 0.8676, 0.1822, 0.9666], ["O", 0.0881, 0.6262, 0.9371], ["B", 0.4653, 0.0002, 0.6446], ["O", 0.7757, 0.6462, 0.8679], ["O", 0.5365, 0.9709, 0.6638], ["O", 0.1285, 0.2691, 0.7361], ["O", 0.1417, 0.6178, 0.653], ["B", 0.9511, 0.4363, 0.616], ["O", 0.7475, 0.5837, 0.6559], ["Mg", 0.3735, 0.2015, 0.6344], ["Mg", 0.4703, 0.2318, 0.9305], ["O", 0.4262, 0.3957, 0.6394], ["O", 0.2775, 0.7865, 0.8926], ["O", 0.8213, 0.9074, 0.8715], ["O", 0.896, 0.8299, 0.9296], ["O", 0.9495, 0.2071, 0.8001], ["O", 0.3655, 0.0428, 0.6988], ["O", 0.7199, 0.9668, 0.9445], ["O", 0.8655, 0.4598, 0.6312], ["B", 0.4725, 0.7072, 0.6052], ["O", 0.394, 0.3769, 0.9291], ["O", 0.0347, 0.7808, 0.6826], ["O", 0.29, 0.5508, 0.6786], ["O", 0.215, 0.8871, 0.9633], ["O", 0.6361, 0.2969, 0.5977], ["O", 0.9914, 0.0202, 0.7876], ["O", 0.3522, 0.3064, 0.8126], ["B", 0.7386, 0.1259, 0.8608], ["B", 0.3362, 0.3813, 0.9538], ["Mg", 0.782, 0.742, 0.8996], ["Mg", 0.7606, 0.3396, 0.8252], ["Mg", 0.442, 0.9904, 0.89], ["O", 0.8288, 0.0313, 0.7146], ["O", 0.533, 0.4869, 0.5981], ["O", 0.4737, 0.6287, 0.9271], ["O", 0.5308, 0.1436, 0.6346], ["B", 0.4685, 0.8627, 0.6822], ["O", 0.4622, 0.034, 0.8532], ["B", 0.1631, 0.7218, 0.8766], ["O", 0.1586, 0.3376, 0.597], ["O", 0.3691, 0.4543, 0.7217], ["Mg", 0.3887, 0.4288, 0.6783]]}, "definitions": "The barrier for holes is the channel's valence edge less the insulator's, and that for electrons is the insulator's conduction edge less the channel's. By our own rule, the glass's valence edge passes over one filled level for every 20 anions, which in oxides usually puts it 0.2 to 0.7 eV under the highest, and with nitrogen can put it further. Its conduction edge passes over up to as many empty levels that are spread over fewer than ten atoms.", "run_times": ["r²SCAN and HSE06 on the channel's crystal (4 atoms): 11 s on 16 vCPUs (Intel Xeon).", "melt, quench and vibrations of the glass with PET-MAD, 6 runs (134 atoms): 1,588 to 3,494 s each on 4 vCPUs (AMD EPYC, Intel Xeon).", "r²SCAN relaxation of the glass in the DFT code, 6 runs (134 atoms): 339 to 1,558 s each on 16 vCPUs (AMD EPYC, Intel Xeon).", "levels of the glass in the DFT code, once with HSE06 and twice with dielectric-dependent PBE0, 6 runs (134 atoms): 281 to 859 s each on 16 vCPUs (AMD EPYC, Intel Xeon).", "melt and quench of the insulator on the channel with PET-MAD, 10 runs (318 atoms): 852 to 3,114 s each on 16 vCPUs (AMD EPYC, Intel Xeon).", "r²SCAN relaxation of the stack in the DFT code, 10 runs (408 atoms): 630 to 1,819 s each on 16 vCPUs (AMD EPYC, Intel Xeon)."]}